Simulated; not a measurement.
{"formula": "C8H18O4S4", "space_group": "C2/c", "property": "effective masses", "method": {"name": "r²SCAN+rVV10 without spin–orbit coupling or phonons, as the bare bands' conductivity masses, averaged over each edge's carriers at 300 K", "program": "The DFT code and BoltzTraP2 26.3.1"}, "notes": ["A carrier's mass is the harmonic mean over directions.", "The distance to the next band is the least at one k-point, among the states within 0.1 eV of the edge.", "A density-of-states mass gives the effective density of states at 300 K, and can lie under the conductivity mass where a band isn't parabolic.", "Values are capped at 50 mₑ. A heavier mass is only rough, and the interpolation's noise can make it far too light.", "Coordinates of k are in the reciprocal axes of the conventional cell.", "The remaining notes are on the crystal's structure and ground state.", "In a crystal of molecules, the gap in r²SCAN+rVV10 was typically 35 to 45% narrower than by G₀W₀ in our tests."], "values": {"electron_mass_mₑ": 16, "electron_masses_by_direction_mₑ": {"at 20° from a": 12, "along b": 16, "at 20° from the normal to the ab plane": 25}, "electron_density_of_states_mass_mₑ": 11, "effective_density_of_conduction_states_at_300_K_per_cm3": 8.8e+20, "conduction_bottom_at": "near k = (0.75, 0, −0.25)", "distance_to_the_next_conduction_band_eV": 0.0, "hole_mass_mₑ": 20, "hole_masses_by_direction_mₑ": {"along b": 7.7, "at 17° from a": "over 50", "at 17° from the normal to the ab plane": "over 50"}, "hole_density_of_states_mass_mₑ": 14, "effective_density_of_valence_states_at_300_K_per_cm3": 1.4e+21, "valence_top_at": "zone-boundary point k = (0.5, 0.5, −0.5)", "distance_to_the_next_valence_band_eV": 0.0}, "structure": {"cell": {"a": 12.172, "b": 5.571, "c": 19.795, "beta": 99.08}, "sites": [["C", "8f", 0.0904, 0.144, 0.0631], ["C", "8f", 0.1459, 0.332, 0.1127], ["C", "8f", 0.2046, 0.4766, 0.5759], ["C", "8f", 0.2244, 0.2211, 0.1718], ["H", "8f", 0.0369, 0.2261, 0.02], ["H", "8f", 0.043, 0.0149, 0.0884], ["H", "8f", 0.1561, 0.0453, 0.0434], ["H", "8f", 0.1501, 0.4056, 0.5313], ["H", "8f", 0.1847, 0.0735, 0.195], ["H", "8f", 0.2042, 0.3511, 0.8486], ["H", "8f", 0.2359, 0.3301, 0.6102], ["H", "8f", 0.2244, 0.064, 0.9413], ["H", "8f", 0.2552, 0.3529, 0.2108], ["O", "8f", 0.0502, 0.4374, 0.9072], ["O", "8f", 0.0876, 0.3277, 0.6959], ["S", "8f", 0.0368, 0.494, 0.1482], ["S", "8f", 0.0444, 0.228, 0.2971]], "relaxed_in": "r²SCAN+rVV10", "starting_structure": "a measured one from the Crystallography Open Database"}, "ground_state": {"method": "r²SCAN+rVV10", "program": "dft", "energy_above_hull_meV_per_atom": 127, "magnetic_order": "none"}, "notes_on_the_results": {"notes": ["Holes, whose edge lies at the zone-boundary point k = (0.5, 0.5, −0.5): 7.69 mₑ along b, 75 at 17° from a and 230 at 17° from the normal to the ab plane, with a harmonic mean of 20.3. Their density-of-states mass, with all bands and valleys, is 14.3 mₑ. At the edge's own wavevector, the next band lies 0.02 eV lower. Among the states within 0.1 eV of the edge, that vertical distance falls to zero."], "on_the_method": {"known_error": "We have no test on crystals of molecules or on bands as narrow as its electrons' and holes', whose masses depend strongly on the functional, and whose real carriers often hop as small polarons."}}, "run_times": {"this_property": ["r²SCAN+rVV10 single point with band energies, 5 runs (68 atoms, 15 k-points): from 6 s (bands at 1 k-point) to 83 s (bands at 320 k-points) on 16 vCPUs, summing to 3.9 min.", "BoltzTraP2, band interpolation and Boltzmann transport (68 atoms, 10 bands, 164 irreducible k-points): 3 s on 4 vCPUs (AMD EPYC).", "Together these used 62 vCPU-minutes."]}}